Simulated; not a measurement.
{"reaction": "[Zr(H₃SiO₄)(OH)₃(H₂O)₂] + H₄SiO₄ ⇌ [Zr(H₃SiO₄)₂(OH)₂(H₂O)₃]", "what": "Exchange of hydroxide, oxide or water for H₄SiO₄, to give Zr(IV) with 2 × silicate, at a net charge of 0", "ligand": {"name": "silicate", "as_a_neutral_molecule": "H₄SiO₄", "SMILES_without_its_movable_protons,_and_with_its_donors_numbered": "[O-:1][Si]([O-:2])([O-:3])[O-:4]"}, "about": "An equilibrium in water at 25 °C and infinite dilution, of the sort that decides what wet etches, cleans and polishes dissolve and keep in solution. A complex here has one central atom, and is given in its lowest form found, with whatever number of bound waters that has. Ions and ligands are crossed to fill series, so many of these species would really precipitate, polymerise or react further, or form too slowly to be seen, and none of that is considered.", "series": ["Exchange of hydroxide, oxide or water for H₄SiO₄, to give M(IV) with 2 × silicate, at a net charge of 0", "Exchange of hydroxide, oxide or water for L, with a charge of 0, to give Zr(IV) with 2 × L, at a net charge of 0", "Exchange of hydroxide, oxide or water for H₄SiO₄, to give Zr(IV) with n × silicate, at a net charge of 0", "Exchange of hydroxide, oxide or water for H₄SiO₄, to give Zr(IV) with 2 × silicate, at a net charge of q"], "method": {"solvent": "There are two models of the water, both inside a continuum. The fuller one gives each solute 12 explicit outer waters, beyond any that are bound to its centre. The other has no outer waters. The continuum has no hydrogen bonds, and hydrates small or highly charged ions too weakly, so without outer waters a reaction that neutralises charge is often too favourable by many powers of ten.", "structures": "The learned potential OrbMol-v2, with a cheap continuum and corrections from DFT, searched the number of bound waters, the donors, the protons' places, the shape and the conformation. The lowest forms were then relaxed in B3LYP-D4 by PySCF, in C-PCM water with SMD's radii, with def2-SVP on H to F, def2-TZVP on heavier atoms (less the main groups' f functions), and diffuse functions on N, chalcogens and halogens. They were ranked by their free energy in ωB97M-V, the main method, less 8 kJ/mol for each bound water, which is our estimate of its gain from outer waters. The lowest was given outer waters, as were any close second and any likely form with one or two more bound waters, which may last only among outer ones. The lowest of those was then taken, by that method and the potential's vibrations, or by DFT's own where those were in doubt. It's used in every method. The model with no outer waters uses the form from which that cluster was begun, which needn't be its own lowest. Except under its clusters, a species is described below as it is with no outer waters.", "outer_waters": "The learned potential searched about 250 arrangements of the outer waters on that form, and B3LYP-D4 relaxed the whole of the likeliest cluster in which the solute keeps its protons and ligands. Its vibrations are from one-sided differences of DFT's forces, less the potential's estimate of their anharmonic error. A solute X has the chemical potential of X(H₂O)₁₂, less that of (H₂O)₁₂ at a twelfth of the liquid's concentration. One minimum so stands for the liquid's many arrangements. Bound waters may come off as it relaxes, which leaves more than 12 outer ones, and those further ones are subtracted at water's own chemical potential. The solute's conformation isn't searched again among the waters, so it may keep an inner hydrogen bond that they would really open. A free ligand, or an ion with only water's ligands, usually has the mean of two or three independent searches. Any CCSD(T) value with outer waters is ωB97M-V's, plus what CCSD(T) changes in the reaction without them, in which each proton is for this counted as H₃O⁺ less H₂O. There is none if a species has another form among the waters.", "free_energies": "All methods share the terms for nuclear motion: a rigid rotor with B3LYP-D4's unscaled harmonic vibrations, from differences of its forces, with Grimme's free-rotor entropy for modes under about 100 cm⁻¹. Small imaginary wavenumbers, which waters' nearly free turns often give, count as real. The terms include the spin's multiplicity and the symmetry number, which for a complex and its clusters is that of its donors on the nearest ideal polyhedron, halved if it's chiral and its ligand isn't. A linear complex has the whole molecule's, if that is larger. Other forms, conformers and orbital degeneracy aren't counted. Solutes are at 1 mol/L, and water is the pure liquid.", "stand_ins": "So it searched again, with a closed-shell element standing in for the centre, for the outer waters of [Zr(H₃SiO₄)(OH)₃(H₂O)₂], and for the outer waters of [Zr(H₃SiO₄)₂(OH)₂(H₂O)₃]. DFT relaxed both results with the real element, and the second was taken if it was clearly lower or a new form.", "energies": "Final energies are single points by PySCF, in the def2-TZVPD basis with density fitting, in SMD's continuum of water at 25 °C, with SMD18's radii for Br and I and at least 2 Å for each metal. Elements past Kr have def2's scalar-relativistic core potentials, and there is no other relativity, no spin–orbit coupling and no counterpoise correction. The second continuum is C-PCM, with 1.2 times the van der Waals radii (1.32 Å for H, and at least 2.4 Å for metals) and no surface tensions. The values in a vacuum are on the same structures. There most ions with two or more negative charges don't bind their last electrons, which only the basis holds in. ", "water": "With outer waters, a water molecule's chemical potential is the step from (H₂O)₁₂ to (H₂O)₁₃, by the means of about 16 searches of each. Without them, it's that of one molecule in the continuum, at 55.34 mol/L.", "properties": "Charges, spins and Wiberg's bond orders are of ωB97M-V's orbitals in SMD, in intrinsic atomic orbitals that are built on the free atoms' Hartree–Fock orbitals. The frontier levels are that calculation's too, where the lowest empty one is often a diffuse state, and the dipole is about the centre of mass.", "tests": "Of 464 species that were searched again with twice the starts, 13 came out over 14 kJ/mol lower with outer waters, which is 2.5 powers of ten in a constant, and 13 as much higher. The largest fall was 25 kJ/mol. Of 925 searches of outer waters on ions that had several, 1 ended over 25 kJ/mol above their middle one, or the lower of two. Such a stray is left out, but wouldn't be noticed in a complex with a ligand, which nearly always has only one. In 189 reactions with no outer waters, ωB97M-V/def2-QZVPPD was 2.9 kJ/mol from the main method on average (4.2% of their free energies' mean size). In 189 reactions with no outer waters, ωB97M-V by Psi4 was 0.9 kJ/mol from the main method on average (1.3% of their free energies' mean size).", "runs": "The runs below include those on rival forms, whose warnings needn't apply to the forms that are used."}, "results": [{"model": "with 12 outer waters", "equation": "[Zr(H₃SiO₄)(OH)₃(H₂O)₂] + H₄SiO₄ ⇌ [Zr(H₃SiO₄)₂(OH)₂(H₂O)₃]", "known_error": "We found too few measured constants of this sort to check it. As a rough guide, this is the check of our binding constants. Against 553 binding constants that were measured, or follow from measured constants, ωB97M-V's values with 12 outer waters were 2.5 powers of ten off on average (50% of their mean size), with a mean error of +1.8.", "scatter": "Independent searches of one solute's outer waters scatter by about 6 kJ/mol, which here is a standard deviation of about 1.5 in the value.", "log₁₀ K of exchange": {"ωB97M-V": 1.5, "PBE0-D3(BJ)": -1.6, "r²SCAN-D4": -1.3}, "agreement": "The 3 methods differ in sign, and span 3.1, or 207% of ωB97M-V's value. They share the structures and the model of the water, whose errors aren't in that spread."}, {"model": "with no outer waters", "equation": "[Zr(H₃SiO₄)(OH)₃(H₂O)₂] + H₄SiO₄ ⇌ [Zr(H₃SiO₄)₂(OH)₂(H₂O)₃]", "known_error": "We found too few measured constants of this sort to check it. As a rough guide, this is the check of our binding constants. Against 553 binding constants that were measured, or follow from measured constants, ωB97M-V's values with no outer waters were 9.3 powers of ten off on average (185% of their mean size), with a mean error of +9.3.", "log₁₀ K of exchange": {"ωB97M-V": -0.4, "PBE0-D3(BJ)": -0.8, "r²SCAN-D4": 0.1, "LC-ωPBE-D3(BJ)": -0.8}, "agreement": "The 4 methods differ in sign, and span 0.9. They share the structures and the model of the water, whose errors aren't in that spread.", "in_another_continuum": {"ωB97M-V in C-PCM": 0.8}}], "free_energy's_parts_kJ_per_mol": {"ωB97M-V energy in a vacuum": -111.2, "ωB97M-V SMD solvation": 35.1, "B3LYP-D4 nuclear motion, with spin and symmetry": 78.3, "total with no outer waters": 2.1, "ωB97M-V change to the model with outer waters": -10.5, "total with 12 outer waters": -8.3}, "species": [{"species": "[Zr(H₃SiO₄)(OH)₃(H₂O)₂]", "spin": "singlet", "coordination_number": 6, "shape": "distorted octahedral", "opposite_each_other": ["H₂O and OH", "H₂O and OH", "O of H₃SiO₄ and OH"], "bonds_to_the_centre": [{"donor": "O of H₃SiO₄", "B3LYP-D4_lengths_Å": [2.064], "ωB97M-V_bond_orders": [0.65]}, {"donor": "OH", "B3LYP-D4_lengths_Å": [2.005, 2.005, 2.043], "ωB97M-V_bond_orders": [0.85, 0.86, 0.74]}, {"donor": "H₂O", "B3LYP-D4_lengths_Å": [2.35, 2.381], "ωB97M-V_bond_orders": [0.28, 0.26]}], "ωB97M-V_charges_e": {"Zr": 1.72, "H₃SiO₄": -0.66, "OH, on average": -0.46, "H₂O, on average": 0.16}, "the_ligands'_movable_protons_are_on": {"O": 3}, "most_positive_proton": {"on": "O", "ωB97M-V_charge_e": 0.437, "B3LYP-D4_bond_length_Å": 0.971}, "ωB97M-V_levels_eV": {"highest filled": -10.756, "lowest empty": 0.468}, "ωB97M-V_dipole_D": 15.6, "ωB97M-V_SMD_solvation_energy_kJ_per_mol": -226.2, "B3LYP-D4_zero_point_energy_kJ_per_mol": 345.2, "symmetry_number": 1, "searched": {"relaxations by the learned potential": 660, "constitutions ranked by DFT": 73, "forms that DFT began to relax": 14}, "other_forms": [{"form": "[Zr(H₃SiO₄)(OH)₃(H₂O)]", "spin": "singlet", "shape": "trigonal bipyramidal", "donors": {"O of H₃SiO₄": 1, "H₂O": 1, "OH": 3}, "the_ligands'_movable_protons_are_on": {"O": 3}, "free_energy_above_it_with_no_outer_waters_kJ_per_mol": {"ωB97M-V": 11.6, "PBE0-D3(BJ)": 5.1, "r²SCAN-D4": 11.8, "LC-ωPBE-D3(BJ)": 8.1}}, {"form": "[Zr(H₃SiO₄)(OH)₃(H₂O)₃]", "spin": "singlet", "shape": "capped trigonal prismatic", "donors": {"O of H₃SiO₄": 1, "H₂O": 3, "OH": 3}, "the_ligands'_movable_protons_are_on": {"O": 3}, "free_energy_above_it_with_no_outer_waters_kJ_per_mol": {"ωB97M-V": 44.0, "PBE0-D3(BJ)": 45.9, "r²SCAN-D4": 38.2, "LC-ωPBE-D3(BJ)": 49.5}}], "its_clusters_with_outer_waters": [{"hydrogen_bonds_given_to_the_outer_waters": 7, "hydrogen_bonds_taken_from_them": 6, "ωB97M-V_charge_on_them_e": 0.17, "B3LYP-D4_bonds_to_the_centre_Å": {"O of H₃SiO₄": [2.052], "OH": [2.04, 2.044, 2.046], "H₂O": [2.282, 2.344]}, "ωB97M-V_chemical_potential_less_that_with_no_outer_waters_kJ_per_mol": -18.1}]}, {"species": "H₄SiO₄", "spin": "singlet", "the_ligands'_movable_protons_are_on": {"O": 4}, "most_positive_proton": {"on": "O", "ωB97M-V_charge_e": 0.428, "B3LYP-D4_bond_length_Å": 0.969}, "ωB97M-V_most_negative_donor's_charge_e": -0.92, "ωB97M-V_levels_eV": {"highest filled": -11.719, "lowest empty": 0.585}, "ωB97M-V_dipole_D": 0.04, "ωB97M-V_SMD_solvation_energy_kJ_per_mol": -61.8, "B3LYP-D4_zero_point_energy_kJ_per_mol": 146.7, "symmetry_number": 2, "searched": {"relaxations by the learned potential": 176, "constitutions ranked by DFT": 1, "forms that DFT began to relax": 5}, "its_clusters_with_outer_waters": [{"hydrogen_bonds_given_to_the_outer_waters": 4, "hydrogen_bonds_taken_from_them": 5, "ωB97M-V_charge_on_them_e": 0.13, "ωB97M-V_chemical_potential_less_that_with_no_outer_waters_kJ_per_mol": 3.9}, {"hydrogen_bonds_given_to_the_outer_waters": 4, "hydrogen_bonds_taken_from_them": 5, "ωB97M-V_charge_on_them_e": 0.13, "ωB97M-V_chemical_potential_less_that_with_no_outer_waters_kJ_per_mol": 3.7}, {"hydrogen_bonds_given_to_the_outer_waters": 4, "hydrogen_bonds_taken_from_them": 5, "ωB97M-V_charge_on_them_e": 0.12, "ωB97M-V_chemical_potential_less_that_with_no_outer_waters_kJ_per_mol": 6.5}]}, {"species": "[Zr(H₃SiO₄)₂(OH)₂(H₂O)₃]", "spin": "singlet", "coordination_number": 7, "shape": "pentagonal bipyramidal", "opposite_each_other": ["H₂O and O of H₃SiO₄", "O of H₃SiO₄ and OH"], "bonds_to_the_centre": [{"donor": "O of H₃SiO₄", "B3LYP-D4_lengths_Å": [2.074, 2.079], "ωB97M-V_bond_orders": [0.67, 0.61]}, {"donor": "OH", "B3LYP-D4_lengths_Å": [2.006, 2.083], "ωB97M-V_bond_orders": [0.86, 0.68]}, {"donor": "H₂O", "B3LYP-D4_lengths_Å": [2.383, 2.401, 2.403], "ωB97M-V_bond_orders": [0.28, 0.26, 0.26]}], "ωB97M-V_charges_e": {"Zr": 1.71, "H₃SiO₄, on average": -0.61, "OH, on average": -0.46, "H₂O, on average": 0.14}, "the_ligands'_movable_protons_are_on": {"O": 6}, "most_positive_proton": {"on": "O", "ωB97M-V_charge_e": 0.433, "B3LYP-D4_bond_length_Å": 0.971}, "ωB97M-V_levels_eV": {"highest filled": -10.676, "lowest empty": 0.445}, "ωB97M-V_dipole_D": 19.98, "ωB97M-V_SMD_solvation_energy_kJ_per_mol": -252.9, "B3LYP-D4_zero_point_energy_kJ_per_mol": 513.8, "symmetry_number": 0.5, "searched": {"relaxations by the learned potential": 308, "constitutions ranked by DFT": 32, "forms that DFT began to relax": 9}, "other_forms": [{"form": "[Zr(H₃SiO₄)₂(OH)₂(H₂O)₂]", "spin": "singlet", "shape": "octahedral", "donors": {"O of H₃SiO₄": 2, "H₂O": 2, "OH": 2}, "the_ligands'_movable_protons_are_on": {"O": 6}, "free_energy_above_it_with_no_outer_waters_kJ_per_mol": {"ωB97M-V": -19.5, "PBE0-D3(BJ)": -24.4, "r²SCAN-D4": -17.4, "LC-ωPBE-D3(BJ)": -23.7}}, {"form": "[Zr(H₃SiO₄)₂(OH)₂(H₂O)]", "spin": "singlet", "shape": "trigonal bipyramidal", "donors": {"O of H₃SiO₄": 2, "OH": 2, "H₂O": 1}, "the_ligands'_movable_protons_are_on": {"O": 6}, "free_energy_above_it_with_no_outer_waters_kJ_per_mol": {"ωB97M-V": -3.4, "PBE0-D3(BJ)": -15.3, "r²SCAN-D4": -1.2, "LC-ωPBE-D3(BJ)": -12.1}}], "B3LYP-D4_harmonic_wavenumbers_cm⁻¹": "34 53 60 66 70 103 110 125 130 140 147 157 167 175 180 194 195 205 206 221 226 235 237 244 254 264 272 287 305 316 321 326 329 335 358 381 389 398 406 412 429 433 467 469 505 544 565 574 592 676 686 765 786 801 811 816 824 850 888 897 907 918 919 965 1008 1087 1236 1551 1569 1605 3030 3411 3446 3741 3746 3779 3809 3812 3814 3817 3823 3825 3826 3854", "B3LYP-D4_atoms_Å": "Zr 0.000 0.000 0.000; O -0.425 2.327 3.549; Si 0.437 0.965 3.204; O -0.249 0.071 2.058; O 1.957 1.380 2.710; O 0.613 0.191 4.643; O 1.894 3.635 1.073; Si 1.113 3.266 -0.318; O 0.061 2.072 -0.165; O 0.468 4.713 -0.760; O 2.170 2.742 -1.492; O -0.383 -1.915 -0.460; O 1.385 0.167 -1.932; O -1.287 0.307 -2.006; O 1.973 -0.204 0.638; O -2.331 0.271 0.509; H -0.744 2.853 2.800; H 2.208 0.785 1.938; H -0.187 -0.051 5.134; H 1.998 2.902 1.723; H 0.069 4.780 -1.640; H 2.958 3.263 -1.707; H -0.847 -2.400 -1.154; H 0.827 0.152 -2.726; H 1.824 1.053 -1.934; H -1.561 1.225 -2.167; H -2.093 -0.228 -2.091; H 2.663 -0.251 -0.038; H -2.379 0.537 1.442; H -2.860 0.914 0.011", "forms_compared_with_outer_waters": {"about": "Each is from its own search, and as DFT left it. Their free energies are by ωB97M-V and the learned potential's vibrations, and are unsure by about 10 kJ/mol. ", "forms": [{"form": "[Zr(H₃SiO₄)₂(OH)₂(H₂O)₃]", "spin": "singlet", "shape": "pentagonal bipyramidal", "donors": {"O of H₃SiO₄": 2, "OH": 2, "H₂O": 3}, "the_ligands'_movable_protons_are_on": {"O": 6}, "free_energy_kJ_per_mol": 0}, {"form": "[Zr(H₃SiO₄)₂(OH)₂(H₂O)₂]", "spin": "singlet", "shape": "octahedral", "donors": {"O of H₃SiO₄": 2, "H₂O": 2, "OH": 2}, "the_ligands'_movable_protons_are_on": {"O": 6}, "free_energy_kJ_per_mol": 0}]}, "its_clusters_with_outer_waters": [{"hydrogen_bonds_given_to_the_outer_waters": 9, "hydrogen_bonds_taken_from_them": 9, "ωB97M-V_charge_on_them_e": 0.16, "B3LYP-D4_bonds_to_the_centre_Å": {"O of H₃SiO₄": [2.037, 2.104], "OH": [2.044, 2.116], "H₂O": [2.329, 2.339, 2.398]}, "ωB97M-V_chemical_potential_less_that_with_no_outer_waters_kJ_per_mol": -23.9}], "the_first_cluster's_B3LYP-D4_atoms_Å": "Zr 0.000 0.000 0.000; O -0.592 2.123 3.744; Si 0.299 0.823 3.285; O -0.389 0.028 2.068; O 1.823 1.285 2.849; O 0.501 -0.128 4.617; O 1.846 3.738 1.533; Si 1.175 3.423 0.069; O 0.590 1.950 -0.032; O -0.035 4.553 -0.095; O 2.282 3.618 -1.131; O -0.925 -1.781 -0.391; O 1.411 -0.592 -1.756; O -0.866 0.803 -2.019; O 1.848 -0.569 0.859; O -2.224 0.833 0.338; H -1.039 2.626 3.005; H 2.128 0.694 2.109; H -0.288 -0.476 5.059; H 1.924 2.944 2.112; H -0.669 4.326 -0.819; H 2.709 4.509 -1.257; H -1.853 -1.978 -0.141; H 0.924 -0.585 -2.596; H 2.148 0.080 -1.877; H -1.217 1.722 -1.997; H -1.465 0.269 -2.594; H 2.590 -0.739 0.263; H -2.618 0.397 1.126; H -2.868 0.655 -0.391; O -2.943 -0.692 2.592; H -3.172 -0.083 3.330; H -1.961 -0.618 2.517; O -4.071 -0.041 -1.473; H -3.628 -0.312 -2.311; H -4.891 0.408 -1.726; O -3.672 -2.179 0.322; H -3.562 -1.715 1.178; H -3.951 -1.472 -0.298; O 3.339 1.225 -1.989; H 3.687 1.321 -2.888; H 3.002 2.120 -1.740; O -1.779 3.440 -1.906; H -2.655 3.444 -1.487; H -1.918 3.847 -2.777; O -0.958 -2.917 -2.798; H -0.858 -2.524 -1.882; H -0.066 -2.912 -3.177; O 3.283 6.103 -1.364; H 3.429 6.377 -2.282; H 2.475 6.594 -1.070; O -3.128 1.163 4.683; H -2.275 1.595 4.462; H -3.792 1.861 4.580; O -1.932 3.296 1.734; H -1.364 3.891 1.206; H -2.083 2.520 1.153; O -2.456 -0.809 -3.532; H -2.533 -0.671 -4.488; H -1.930 -1.645 -3.401; O 0.940 7.144 -0.376; H 0.484 6.275 -0.282; H 0.407 7.642 -1.014; O 1.888 -2.336 2.950; H 1.468 -1.820 3.660; H 1.872 -1.729 2.167"}], "run_times": ["a search by a learned potential (OrbMol-v2, with a cheap continuum), with single points by B3LYP-D4 in C-PCM water in PySCF (27 atoms): 251 s on 16 vCPUs (Intel Xeon).", "relaxation of the likeliest forms by B3LYP-D4 in C-PCM water, in PySCF, 2 runs (27 to 30 atoms): 1,019 to 1,450 s each on 16 vCPUs (AMD EPYC, Intel Xeon).", "a search by a learned potential (OrbMol-v2, with a cheap continuum), with single points and forces by B3LYP-D4 in C-PCM water in PySCF, 3 runs (27 to 33 atoms): 541 to 868 s each on 16 vCPUs (AMD EPYC).", "relaxation of the likeliest forms by B3LYP-D4 in C-PCM water, in PySCF, 2 runs (21 to 24 atoms): 240 to 407 s each on 8 vCPUs (AMD EPYC).", "a search by a learned potential (OrbMol-v2, with a cheap continuum), with single points by B3LYP-D4 in C-PCM water in PySCF, 2 runs (3 to 9 atoms): 18 to 60 s each on 8 vCPUs (AMD EPYC).", "relaxation of the likeliest forms by B3LYP-D4 in C-PCM water, in PySCF, 2 runs (3 to 9 atoms): 17 to 154 s each on 4 vCPUs (AMD EPYC).", "vibrations by B3LYP-D4 in C-PCM water, in PySCF, 2 runs (3 to 9 atoms): 5 to 172 s each on 4 vCPUs (AMD EPYC).", "def2-TZVPD single points in PySCF, in four functionals in SMD water, and in ωB97M-V also in C-PCM and a vacuum, 13 runs (3 to 24 atoms): 11 to 1,233 s each on 4 vCPUs (AMD EPYC, Intel Xeon).", "vibrations by B3LYP-D4 in C-PCM water, in PySCF, 5 runs (18 to 27 atoms): 382 to 1,811 s each on 16 vCPUs (AMD EPYC, Intel Xeon).", "a search for forms with more bound waters by a learned potential (OrbMol-v2, with a cheap continuum), with single points by B3LYP-D4 in C-PCM water in PySCF (27 atoms): 128 s on 8 vCPUs (Intel Xeon).", "a search of outer waters by a learned potential (OrbMol-v2, with a cheap continuum), 6 runs (45 to 66 atoms): 722 to 1,313 s each on 32 vCPUs (AMD EPYC, Intel Xeon).", "relaxation with outer waters by B3LYP-D4 in C-PCM water, in PySCF, 5 runs (45 to 57 atoms): 342 to 1,267 s each on 16 vCPUs (AMD EPYC, Intel Xeon).", "a search of outer waters by a learned potential (OrbMol-v2, with a cheap continuum), with a closed-shell stand-in for the centre, 3 runs (57 to 66 atoms): 1,236 to 1,678 s each on 32 vCPUs (AMD EPYC, Intel Xeon).", "vibrations with outer waters by B3LYP-D4 in C-PCM water, in PySCF, 11 runs (45 to 66 atoms): 1,294 to 4,895 s each on 32 vCPUs (AMD EPYC, Intel Xeon).", "def2-TZVPD single points in PySCF, in three functionals in SMD water, 2 runs (57 to 63 atoms): 977 to 1,296 s each on 32 vCPUs (AMD EPYC).", "def2-TZVPD single points in PySCF, in three functionals in SMD water, 3 runs (45 atoms): 561 to 586 s each on 16 vCPUs (AMD EPYC, Intel Xeon).", "def2-TZVPD single points in PySCF, in four functionals in SMD water, and in ωB97M-V also in C-PCM and a vacuum, 4 runs (24 to 30 atoms): 745 to 1,528 s each on 8 vCPUs (AMD EPYC, Intel Xeon).", "vibrations by B3LYP-D4 in C-PCM water, in PySCF (30 atoms): 1,158 s on 32 vCPUs (Intel Xeon).", "a search for forms with more bound waters by a learned potential (OrbMol-v2, with a cheap continuum), with single points by B3LYP-D4 in C-PCM water in PySCF (33 atoms): 95 s on 16 vCPUs (Intel Xeon).", "relaxation with outer waters by B3LYP-D4 in C-PCM water, in PySCF, 4 runs (63 to 66 atoms): 1,475 to 2,089 s each on 32 vCPUs (AMD EPYC).", "def2-TZVPD single points in PySCF, in three functionals in SMD water (66 atoms): 1,314 s on 60 vCPUs (Intel Xeon)."]}